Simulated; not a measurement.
{"formula": "Ti3RuPd4", "space_group": "P4/mmm", "property": "plasma frequency and Fermi velocity", "method": {"name": "r²SCAN", "program": "The DFT code and BoltzTraP2 26.3.1", "known_error": "In our tests on 28 metals, its plasma frequencies missed the measured ones by 13% in the median and were mostly too high, most of all in the magnets Fe and FeSn, at 1.7 and 2.6 times the measured."}, "notes": ["BoltzTraP2 interpolated the bands from 432 irreducible k-points. The sums over the Fermi surface are at 300 K, without spin–orbit coupling. The plasma frequency is Drude's, unscreened. All electrons are taken to have one mean free path λ, which isn't calculated. Correlations that make electrons heavier are left out."], "structure": {"cell": {"a": 3.181, "c": 11.874}, "sites": [["Ti", "1a", 0, 0, 0], ["Ti", "2h", 0.5, 0.5, 0.3708], ["Ru", "1b", 0, 0, 0.5], ["Pd", "2g", 0, 0, 0.2591], ["Pd", "2h", 0.5, 0.5, 0.117]], "relaxed_in": "r²SCAN", "starting_structure": "a calculated one, made by putting other elements into a structure from the Materials Project or the Crystallography Open Database and relaxing it with the learned potential PET-OMat"}, "values": {"plasma_frequency_eV": 3.66, "rms_fermi_velocity_1e5_m_per_s": 4.09, "resistivity_times_mean_free_path_1e-16_ohm_m2": 16.4, "lowest_plasma_frequency_eV": 2.54, "highest_plasma_frequency_eV": 4.11, "resistivity_times_mean_free_path_along_best_axis_1e-16_ohm_m2": 13.7, "resistivity_times_mean_free_path_along_worst_axis_1e-16_ohm_m2": 26.8}, "ground_state": {"method": "r²SCAN", "program": "dft", "energy_above_hull_meV_per_atom": 26, "magnetic_order": "none"}, "notes_on_the_results": {"notes": ["The plasma frequency is 4.11 eV in the ab plane and 2.54 along c, with a root mean square of 3.66. On their own k-mesh, these sums have 0.46 states per eV and atom at the Fermi level.", "The resistivity times λ is 13.7 × 10⁻¹⁶ Ω m² in the ab plane and 26.8 along c, with a harmonic mean of 16.4."]}, "run_times": {"this_property": ["r²SCAN single point with band energies, 2 runs (8 atoms, 392 k-points): 15 s (bands at 84 k-points) and 22 s (bands at 180 k-points) on 4 vCPUs (AMD EPYC).", "r²SCAN single point with band energies, 3 runs (8 atoms, 392 k-points): from 10 s to 21 s (both of those: bands at 320 k-points) on 16 vCPUs (AMD EPYC), summing to 44 s.", "BoltzTraP2, band interpolation and Boltzmann transport, 3 runs (8 atoms, 6 bands): from 5 s (84 irreducible k-points) to 5 s (432 irreducible k-points) on 4 vCPUs (AMD EPYC), summing to 15 s.", "Together these used 15 vCPU-minutes."]}}